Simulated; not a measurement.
{"formula": "CuGePS", "space_group": "R3m", "property": "surface energy and work function", "of": {"face": "(1 0 -1 1)", "terminations": ["Cu, with P at 0.38 Å beneath it as cut", "S, with Ge at 0.38 Å beneath it as cut"]}, "method": {"name": "r²SCAN on a slab", "program": "dft", "known_error": "In our r²SCAN tests, work functions were 0.2 eV too low on average and up to 0.7 (37 faces of 16 crystals), and five elements' mean surface energies within 21% of measurement; compounds' are untested."}, "notes": ["The surface stress is rough: in our test on one face of a metal, it went from 0.8 to 1.9 N/m with the mesh and the thickness.", "The cut breaks 8.5 Cu–S (2.28 Å) and 4.3 Ge–P (2.38 Å) bonds per nm², for the two new faces together.", "The slab's two sides differ, so its energy and stress are their means, and any pair of numbers is in the order of the terminations.", "The slab is bare and stoichiometric. A learned potential (PET-OMat) chose its cut and starting positions, from which r²SCAN relaxed it, with its middle held. A reconstruction may have been missed, and no other thickness was tried.", "The remaining notes are on the crystal's structure and ground state.", "r²SCAN puts Cu's and Ag's filled d levels too high, so such a compound's gap is typically 0.6 to 1.1 eV too narrow, and can close."], "structure": {"cell": {"a": 3.747, "c": 18.463}, "sites": [["Cu", "3a", 0, 0, 0], ["Ge", "3a", 0, 0, 0.4928], ["P", "3a", 0, 0, 0.8798], ["S", "3a", 0, 0, 0.3731]], "relaxed_in": "r²SCAN", "starting_structure": "a calculated one, made by putting other elements into a structure from the Materials Project or the Crystallography Open Database and relaxing it with the learned potential PET-OMat", "slab": {"atoms": 20, "thickness_A": 16.0, "surface_cell": {"a": 3.75, "b": 6.52, "gamma": 106.7}}}, "values": {"mean_surface_energy_J_per_m2": 0.93, "work_function_eV": [5.59, 5.2], "mean_tensile_surface_stress_averaged_over_directions_N_per_m": 0.4, "outer_atoms_move_out_from_slab_middle_A": [{"Cu": -0.73}, {"S": 0.09}]}, "ground_state": {"method": "r²SCAN", "program": "dft", "energy_above_hull_meV_per_atom": 0, "magnetic_order": "none"}, "notes_on_the_results": {"notes": ["Another cut of this face gives 0.91 J/m², as the mean of its two sides."]}, "run_times": {"this_property": ["The learned potential PET-OMat, first guess at the structure, which DFT may not use (4 atoms): 8 s on 4 vCPUs (AMD EPYC).", "The learned potential PET-OMat, screening and relaxations of candidate slabs, 3 runs (at most 112 atoms): from 39 s (1 face) to 95 s (12 faces) on 16 vCPUs (Intel Xeon), summing to 3.2 min.", "r²SCAN relaxation in a fixed cell, 3 runs (cell with vacuum): from 9 s (12 atoms, 100 k-points, 5 steps) to 2.5 min (40 atoms, 30 k-points, 9 steps) on 16 vCPUs (AMD EPYC), summing to 3.4 min.", "r²SCAN relaxation in a fixed cell (20 atoms, 60 k-points, cell with vacuum, 5 steps): 5 s on one H100 GPU.", "r²SCAN single point, 5 runs: from 18 s (12 atoms, 225 k-points, cell with vacuum) to 91 s (20 atoms, 135 k-points, cell with vacuum) on 4 vCPUs, summing to 4.6 min.", "r²SCAN single point, 3 runs: from 43 s (8 atoms, 1,512 k-points) to 2.0 min (40 atoms, 72 k-points, cell with vacuum) on 16 vCPUs (AMD EPYC), summing to 3.7 min.", "Together these used 3.1 vCPU-hours and 5 s of an H100.", "These runs were for 4 cuts of its faces together."]}}